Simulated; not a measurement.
{"material": "amorphous La₅₄Ti₄₆ oxide", "family": "amorphous high-κ oxides", "design": {"base": "La", "second": "Ti", "second_percent": 46, "third": null, "third_percent": 0, "fourth": null, "fourth_percent": 0, "nitrogen": 0}, "nominal_atomic_percent": {"La": 19.78, "O": 63.37, "Ti": 16.85}, "method": "One cell of this glass, which learned potentials quenched from the melt and DFT then relaxed. One cell's values scatter about the glass's. Springs kept the hot anions from pairing. So fast a quench leaves more disorder than a real glass has, and the composition may really crystallise or unmix. VASP then calculated the cells in r²SCAN+rVV10 at one k-point, without spin. A cell counts as relaxed if no force is over 0.15 eV/Å. A learned potential proposes how the ions follow a strain or a field, and directions in which it slides are pinned. That can leave one cell's modulus a fifth too high. The moduli are Voigt's averages, an upper bound. Neighbours are counted within 1.32 times the cation's usual distance to its three nearest anions, and their means are over the cations. The mean bond length averages each kind of bond's median. The formation energy is from the elements' crystals and molecules, whose runs had their own cutoff and k-meshes, with no correction. The electrons' responses are plain r²SCAN's. The spectrum is of independent electrons on a finer mesh, with the empty bands raised by HSE06's shift. Tauc's line is fitted where α is 30,000 to 200,000 per cm, and no gap is given where it ends well below the cells' lowest transitions. The index is at 633 nm, from ε∞ in a finite field, with that spectrum's dispersion.", "check_against_measurements": {"summary": "Against measurements on dense films and bulk glasses of oxides and oxynitrides, this method's mean error, and its root-mean-square error in a change, were: density 1% low and 5% (45 cases); Young's modulus 18% low and 21% (29 cases); index 1% high and 3% (34 cases); dielectric constant κ 3% low and 37% (76 cases); Tauc gap 13% low and 23% (31 cases, and 1 with no value). Over amorphous materials of all sorts, they were 1% high and 2% for 50 bond lengths, and 1% high and 13% for 53 coordination numbers. No formation energy or thermal conductivity was compared.", "properties": {"density": {"bar": "met", "least_change_taken_as_resolved": "12%"}, "Young's modulus": {"bar": "missed, with an error in a change of 21% (23% among films), against a bar of 11% and 64% for predicting no change", "least_change_taken_as_resolved": "26%"}, "refractive index": {"bar": "missed, with an error in a change of 4.1% among films, against a bar of 3.5% and 19% for predicting no change", "least_change_taken_as_resolved": "7%"}, "dielectric constant κ": {"bar": "missed, with an error in a change of 37% (45% among films), against a bar of 15% and 90% for predicting no change", "least_change_taken_as_resolved": "57%"}, "Tauc gap": {"bar": "missed, with an error in a change of 23%, against a bar of 9% and 39% for predicting no change", "least_change_taken_as_resolved": "26%"}, "mean bond length": {"bar": "missed, with an error in a change of 2.7% among films, against a bar of 2% and 22% for predicting no change", "least_change_taken_as_resolved": "4%"}, "mean coordination number": {"bar": "missed, with an error in a change of 13% (15% among films), against a bar of 10% and 69% for predicting no change", "least_change_taken_as_resolved": "17%"}}}, "known_limit": "In the comparison with measurements, five of nine films with much La or Zr had a calculated κ of 1.6 to 1.8 times the measured one, though two of LaLuO₃ had a third too little. So a rise in κ that comes from adding either may not be real.", "atoms_in_the_cell": {"La": 20, "O": 64, "Ti": 17}, "density_g_per_cm3": 5.382, "youngs_modulus_gpa": 79.012, "mean_coordination": 6.459, "mean_bond_length_angstrom": 2.274, "formation_energy_ev_per_atom": -3.606, "static_dielectric_constant": 25.753, "refractive_index": 2.161, "tauc_gap_ev": 4.546, "bulk_modulus_gpa": 78.583, "shear_modulus_gpa": 29.65, "electronic_dielectric_constant": 4.48, "hse06_gap_between_levels_at_gamma_ev": 4.606, "failures": [], "structure_from_the_learned_potential": {"cubic_cell_side_angstrom": 11.245, "positions_angstrom": {"La": [[9.585, 4.254, 3.783], [4.89, 8.161, 1.986], [3.501, 6.219, 6.724], [3.409, 2.177, 0.366], [6.212, 0.325, 10.717], [9.151, 6.365, 0.599], [9.072, 2.569, 0.205], [3.395, 9.441, 9.096], [5.924, 0.418, 3.339], [1.535, 10.313, 4.146], [6.222, 3.963, 1.917], [1.48, 2.574, 6.022], [8.648, 8.656, 5.577], [6.528, 7.091, 9.18], [8.51, 9.745, 1.532], [2.322, 5.228, 3.297], [8.602, 1.51, 6.969], [9.566, 4.74, 8.419], [0.745, 7.21, 9.058], [0.307, 10.483, 0.026]], "O": [[0.798, 8.842, 2.288], [8.282, 2.832, 8.992], [9.518, 1.851, 4.792], [1.869, 5.969, 11.06], [1.534, 3.398, 1.66], [2.419, 2.12, 8.191], [10.921, 2.486, 8.012], [10.58, 9.318, 9.238], [9.076, 4.049, 6.261], [10.313, 2.536, 2.303], [4.938, 8.377, 7.025], [3.949, 1.853, 6.162], [5.142, 1.268, 1.374], [6.535, 8.334, 4.049], [1.027, 0.075, 6.222], [0.305, 6.155, 2.236], [1.552, 6.891, 5.002], [4.122, 9.95, 4.096], [10.544, 4.608, 10.75], [8.322, 10.698, 3.746], [2.89, 7.086, 2.025], [1.467, 8.923, 7.609], [3.971, 0.594, 9.909], [7.388, 11.216, 8.489], [5.021, 2.717, 3.634], [4.041, 4.507, 0.736], [6.006, 6.24, 2.486], [1.773, 3.462, 10.149], [0.445, 4.409, 4.874], [9.721, 10.552, 7.205], [5.042, 4.984, 9.437], [8.235, 8.39, 10.5], [5.666, 9.453, 9.483], [10.08, 6.507, 4.661], [2.09, 8.855, 11.035], [1.365, 1.476, 3.841], [11.018, 7.625, 0.002], [10.64, 0.059, 2.256], [5.001, 7.102, 11.112], [4.444, 7.179, 4.64], [6.306, 10.068, 1.46], [9.262, 7.843, 2.558], [6.637, 2.901, 11.027], [7.742, 8.732, 7.881], [6.634, 2.772, 6.015], [5.385, 5.057, 5.754], [0.003, 1.673, 10.917], [7.164, 5.003, 7.879], [7.863, 1.5, 2.178], [3.213, 6.954, 9.002], [8.518, 4.402, 1.616], [7.454, 6.602, 5.726], [6.51, 10.187, 5.838], [4.54, 10.936, 7.541], [1.048, 0.058, 9.078], [3.13, 4.161, 5.234], [1.894, 0.552, 1.313], [7.82, 5.355, 10.207], [10.365, 6.727, 7.337], [1.328, 5.361, 7.335], [10.873, 9.061, 4.63], [8.884, 10.98, 10.721], [5.528, 2.397, 8.61], [7.248, 4.667, 4.098]], "Ti": [[6.603, 3.741, 9.386], [0.725, 1.681, 2.197], [7.297, 4.537, 6.103], [4.813, 3.222, 5.325], [5.154, 8.915, 5.206], [6.236, 10.015, 7.702], [8.81, 9.704, 9.246], [4.125, 1.4, 8.061], [0.98, 4.414, 0.157], [1.381, 7.601, 1.03], [6.22, 6.36, 4.363], [3.893, 5.794, 10.611], [10.859, 7.641, 3.417], [0.836, 1.955, 9.251], [0.27, 5.996, 5.92], [9.279, 0.964, 3.266], [0.309, 10.363, 7.59]]}}, "structure_relaxed_by_dft": {"cubic_cell_side_angstrom": 11.251, "positions_angstrom": {"La": [[9.601, 4.279, 3.771], [4.898, 8.173, 2.031], [3.489, 6.231, 6.724], [3.393, 2.18, 0.373], [6.196, 0.303, 10.762], [9.151, 6.357, 0.552], [9.066, 2.578, 0.203], [3.384, 9.475, 9.079], [5.91, 0.471, 3.374], [1.534, 10.292, 4.113], [6.23, 3.945, 1.912], [1.461, 2.544, 5.998], [8.753, 8.575, 5.696], [6.487, 7.066, 9.182], [8.493, 9.735, 1.674], [2.356, 5.225, 3.285], [8.629, 1.479, 6.954], [9.586, 4.727, 8.366], [0.727, 7.226, 9.04], [0.262, 10.495, 0.008]], "O": [[0.729, 8.868, 2.236], [8.309, 2.827, 8.99], [9.635, 1.867, 4.818], [1.867, 5.977, 11.069], [1.522, 3.397, 1.652], [2.414, 2.11, 8.168], [10.93, 2.458, 7.956], [10.501, 9.364, 9.23], [9.077, 4.038, 6.236], [10.317, 2.556, 2.293], [4.97, 8.373, 7.046], [3.956, 1.841, 6.155], [5.126, 1.287, 1.385], [6.582, 8.316, 4.058], [1.136, 0.049, 6.205], [0.313, 6.162, 2.241], [1.628, 6.871, 5.064], [4.158, 9.939, 4.104], [10.561, 4.624, 10.704], [8.277, 10.802, 3.769], [2.864, 7.15, 2.06], [1.452, 8.923, 7.608], [3.972, 0.628, 9.907], [7.441, 11.185, 8.544], [4.949, 2.787, 3.61], [4.014, 4.52, 0.755], [5.983, 6.225, 2.513], [1.785, 3.446, 10.146], [0.466, 4.427, 4.852], [9.794, 10.589, 7.029], [5.047, 4.988, 9.449], [8.191, 8.356, 10.601], [5.66, 9.46, 9.512], [10.108, 6.512, 4.665], [2.095, 8.877, 11.032], [1.39, 1.45, 3.827], [11.029, 7.645, 11.217], [10.599, 0.084, 2.255], [5.0, 7.102, 11.133], [4.478, 7.19, 4.652], [6.286, 10.105, 1.515], [9.238, 7.767, 2.538], [6.642, 2.876, 11.011], [7.77, 8.709, 7.954], [6.644, 2.73, 5.949], [5.388, 5.047, 5.771], [11.222, 1.683, 10.872], [7.168, 4.978, 7.867], [7.812, 1.667, 2.29], [3.221, 6.966, 9.005], [8.527, 4.426, 1.602], [7.482, 6.565, 5.749], [6.564, 10.164, 5.874], [4.603, 10.96, 7.553], [1.046, 0.048, 9.061], [3.116, 4.175, 5.262], [1.86, 0.544, 1.289], [7.807, 5.325, 10.193], [10.346, 6.781, 7.302], [1.263, 5.35, 7.381], [10.895, 9.039, 4.599], [8.839, 10.951, 10.862], [5.536, 2.433, 8.557], [7.269, 4.671, 4.103]], "Ti": [[6.635, 3.74, 9.375], [0.72, 1.675, 2.2], [7.293, 4.504, 6.083], [4.792, 3.23, 5.324], [5.209, 8.914, 5.228], [6.264, 10.016, 7.73], [8.738, 9.657, 9.394], [4.14, 1.415, 8.056], [0.98, 4.412, 0.132], [1.386, 7.63, 1.006], [6.245, 6.363, 4.374], [3.891, 5.805, 10.616], [10.842, 7.622, 3.367], [0.838, 1.943, 9.218], [0.297, 5.992, 5.913], [9.269, 1.039, 3.285], [0.316, 10.386, 7.544]]}}, "run_times": ["melt and quench on the learned potential PET-MAD-S 1.6 (with VASP's single points, to correct its pressure), 6 runs (101 atoms): 7,228 to 13,974 s each on 4 vCPUs (AMD EPYC).", "r²SCAN+rVV10 relaxation in VASP, 6 runs (101 atoms): 634 to 3,073 s each on 16 vCPUs (AMD EPYC, Intel Xeon).", "r²SCAN response to a field in VASP, 4 runs (101 atoms): 1,892 to 6,715 s each on 16 vCPUs (AMD EPYC, Intel Xeon).", "r²SCAN+rVV10 force constants in VASP, 4 runs (101 atoms): 1,545 to 2,763 s each on 16 vCPUs (AMD EPYC).", "r²SCAN+rVV10 elastic constants in VASP, 6 runs (101 atoms): 1,385 to 4,797 s each on 16 vCPUs (AMD EPYC, Intel Xeon).", "HSE06 levels in VASP, 4 runs (101 atoms): 408 to 704 s each on 16 vCPUs (AMD EPYC, Intel Xeon).", "r²SCAN optical spectrum in VASP, 4 runs (101 atoms): 908 to 2,322 s each on 16 vCPUs (AMD EPYC, Intel Xeon)."]}